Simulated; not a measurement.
{"formula": "LaZr2Si4", "space_group": "Immm", "property": "relaxed structure and formation energy", "method": {"name": "r²SCAN", "program": "dft", "known_error": "On alloys and other crystals with few anions or none in our tests, it missed measured formation enthalpies by 0.05 eV per atom and volumes by 1.5% on average. Its competing phases and elements may have used any of our builds. Put on one zero, their energies agreed within 0.13 meV per atom in nine of ten, but about one magnetic run in fifty ended in another state."}, "notes": ["A learned potential took the relaxation's first steps, and DFT finished it. No distortion of lower symmetry was looked for, except any that an order of spins or orbitals brings, so the crystal may be unstable against one.", "The hull is built from a list of measured and predicted phases of these elements, in the same method. Most of those were relaxed by a learned potential and then loosely by DFT, which in a few left the potential's cell as it was.", "In our tests the cohesive energies of 22 transition metals missed by 0.4 eV per atom on average, and a compound carries its elements' errors in proportion.", "The states at the Fermi level are averaged over about 0.1 eV.", "A label such as Si1 counts that element's sites, in the structure's order.", "Our list of phases has no other structure of this formula, so none was compared."], "values": {"formation_energy_eV_per_atom": -0.765, "energy_above_hull_meV_per_atom": 98, "cohesive_energy_eV_per_atom": 5.62, "band_gap_eV": 0.0, "states_at_fermi_level_per_eV_per_atom": 0.39, "unenhanced_sommerfeld_coefficient_mJ_per_K2_per_mol_of_atoms": 0.92, "density_g_per_cm3": 5.35, "volume_Å3_per_atom": 19.22, "magnetic_order": "none", "dimensions_of_bonding": 3, "is_polar": false, "nearest_neighbours_Å": {"Si–Si": 2.42, "Zr–Si": 2.69, "La–Si": 3.07}, "neighbours": {"La": "12 Si (8 at 3.07 and 4 at 3.32 Å), 4 Zr at 3.71 Å and 2 La at 3.92 Å", "Zr": "7 Si (1 at 2.69, 2 at 2.80 and 4 at 2.87 Å), 4 Zr at 3.56 Å and 2 La at 3.71 Å", "Si1": "3 Si (2 at 2.42 and 1 at 2.44 Å), 2 Zr at 2.80 Å and 4 La at 3.07 Å", "Si2": "2 Si at 2.42 Å (108° apart), 5 Zr (1 at 2.69 and 4 at 2.87 Å) and 2 La at 3.32 Å"}, "lowest_mixture_of_other_formulas": [{"formula": "ZrSi", "space_group": "Cmcm", "share_of_atoms": 0.571, "formation_energy_eV_per_atom": -0.98, "structure_is_from": "the Materials Project"}, {"formula": "LaSi2", "space_group": "I4_1/amd", "share_of_atoms": 0.429, "formation_energy_eV_per_atom": -0.705, "structure_is_from": "the Materials Project"}], "energy_above_that_mixture_meV_per_atom": 98}, "structure": {"cell": {"a": 3.916, "b": 4.055, "c": 16.944}, "sites": [["La", "2a", 0, 0, 0], ["Zr", "4j", 0.5, 0, 0.1857], ["Si", "4i", 0, 0, 0.4281], ["Si", "4j", 0.5, 0, 0.3447]], "relaxed_in": "r²SCAN", "before_relaxation": {"source": "a calculated one from the Alexandria database", "space_group": "Immm", "cell": {"a": 3.919, "b": 4.044, "c": 16.999}, "sites": [["La", "2a", 0, 0, 0], ["Zr", "4j", 0.5, 0, 0.1856], ["Si", "4i", 0, 0, 0.4285], ["Si", "4j", 0.5, 0, 0.3446]]}}, "notes_on_the_results": {"notes": ["The formation energy is relative to double hcp La, ω-Zr (lower in r²SCAN than its usual form) and diamond Si.", "No lower state came from starting with parallel spins."]}, "run_times": {"relaxation_and_ground_state": ["The learned potential PET-MAD, first guess at the structure, which DFT may not use (7 atoms): 14 s on 4 vCPUs (Intel Xeon).", "r²SCAN single point, 5 runs (7 atoms): from 7 s (243 k-points, light settings) to 15 s (675 k-points) on 4 vCPUs (Intel Xeon), summing to 56 s.", "r²SCAN relaxation (7 atoms, 320 k-points, 5 steps): 7 s on 16 vCPUs (AMD EPYC).", "r²SCAN single point with band energies (7 atoms, 392 k-points, bands at 282 k-points): 8 s on 16 vCPUs (AMD EPYC).", "Together these used 8.7 vCPU-minutes."]}}